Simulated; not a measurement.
{"formula": "CeS", "space_group": "Fm-3m", "property": "relaxed structure and ground state", "method": {"name": "AM05", "program": "VASP 6.6.1", "in_general": "The crystal is relaxed with density functional theory in VASP, a plane-wave PAW code, using AM05, a GGA functional, with spin. DFT starts from a learned potential's guess (PET-MAD or PET-OMat) where that lies near the starting structure, and from the starting structure too where the guess goes far. A few collinear magnetic orders are tried wherever a moment survives, and the relaxation keeps the starting symmetry unless such an order lowers it. All this is at 0 K, for perfectly ordered crystals, without zero-point energy, spin–orbit coupling, a Hubbard U or long-range dispersion forces. VASP gives the energies, forces and stresses, and our own optimiser moves the atoms and the cell, with the stress corrected for the finite cutoff."}, "notes": ["Ce's 4f electrons are in the valence. Functionals often place such levels poorly, and we haven't tested AM05 on them."], "structure": {"cell": {"a": 5.603}, "sites": [["Ce", "4a", 0, 0, 0], ["S", "4b", 0.5, 0.5, 0.5]], "relaxed_in": "AM05", "starting_structure": "a measured one from the Crystallography Open Database", "before_relaxation": {"space_group": "Fm-3m", "cell": {"a": 5.778}, "sites": [["Ce", "4a", 0, 0, 0], ["S", "4b", 0.5, 0.5, 0.5]]}}, "values": {"volume_Å3_per_atom": 21.98, "density_g_per_cm3": 6.5, "band_gap_eV": 0.0, "magnetic_order": "none"}, "measured": ["Measured at an unlisted temperature: a = 5.778 Å (Wyckoff, Crystal Structures, volume 1, 1963; COD 9008614). The relaxed volume is 8.8% smaller."], "notes_on_the_results": {"notes": ["Relaxed CeS: space group Fm-3m, 2 atoms in the primitive cell, 21.98 Å³ per atom, 6.50 g/cm³", "Neighbours: Ce has 6 S at 2.80 Å and 12 Ce at 3.96 Å [CeS₆ octahedron]. S has 6 Ce at 2.80 Å.", "Elemental S couldn't be calculated in AM05, so there is no formation energy.", "Magnetism: no moments. No lower state came from starting with parallel spins. The first, coarse run had moments, which died in the relaxation.", "Band gap (AM05): none, so it is a metal. The density of states at the Fermi level, averaged over about 0.1 eV, is 1.67 per eV per atom."]}, "run_times": {"this_calculation": ["VASP, AM05 single point, 3 runs (2 atoms, light settings): from 9 s (1,024 k-points) to 16 s (1,024 k-points, spin-polarised) on 16 vCPUs, summing to 36 s.", "The learned potential PET-OMat, finite-difference Hessian to precondition DFT's relaxation, 3 runs (2 atoms): 10 to 12 s each on 4 vCPUs (AMD EPYC), summing to 33 s.", "VASP, AM05 relaxation, 3 runs (2 atoms): from 47 s (14×14×14 k-mesh, 3 steps) to 64 s (1,024 k-points, spin-polarised, 4 steps) on 16 vCPUs (AMD EPYC), summing to 2.9 min.", "VASP, AM05 single point with band energies (2 atoms, 1,024 k-points, bands at 96 k-points): 13 s on 16 vCPUs (Intel Xeon).", "Together these used 62 vCPU-minutes."]}}